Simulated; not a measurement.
{"formula": "Pb4SBr6", "space_group": "Cm", "property": "Bader charges", "method": {"name": "r²SCAN+rVV10, with Bader's analysis of the density", "program": "our DFT code", "known_error": "In our tests on over 100 crystals, our DFT code's and VASP's mean charges of an element differed by 0.01 e in the median, and by about 0.3 e at most, in perchlorates, where our DFT code's match a calculation with all the electrons."}, "notes": ["Sites are numbered by element in the order of the structure's list, and are given only where an element's atoms differ by 0.05 e or more.", "A Bader charge is not an oxidation state: in a salt it's usually smaller, and in an alloy it also counts how the atoms share the space.", "Our own script averages the atoms' charges, and gives any maximum of the density on a bond between two like atoms of a non-metal or metalloid to those atoms.", "The values leave out spin–orbit coupling.", "The remaining notes are on the crystal's structure and ground state.", "Without spin–orbit coupling, the gap in r²SCAN+rVV10 of a halide of Tl or Pb is typically about 10% too narrow.", "With spin–orbit coupling a gap in r²SCAN+rVV10 is usually too narrow, so it needn't be nearer the real one than the gap without."], "values": {"mean_charges_e": {"Pb": 1.18, "S": -0.98, "Br": -0.62}, "charges_of_unlike_sites_e": {"Pb1": 1.22, "Pb2": 1.12, "Pb3": 1.23, "Pb4": 1.15}, "mean_basin_volumes_Å3": {"Pb": 25.4, "S": 31.1, "Br": 33.7}}, "structure": {"cell": {"a": 18.434, "b": 4.261, "c": 9.864, "beta": 119.98}, "sites": [["Pb", "2a", 0, 0, 0], ["Pb", "2a", 0.2341, 0, 0.5124], ["Pb", "2a", 0.4965, 0, 0.5158], ["Pb", "2a", 0.7419, 0, 0.9588], ["S", "2a", 0.7134, 0, 0.6636], ["Br", "2a", 0.0445, 0, 0.3503], ["Br", "2a", 0.098, 0, 0.8077], ["Br", "2a", 0.3737, 0, 0.059], ["Br", "2a", 0.422, 0, 0.7424], ["Br", "2a", 0.6305, 0, 0.1557], ["Br", "2a", 0.8604, 0, 0.3912]], "relaxed_in": "r²SCAN+rVV10", "starting_structure": "a calculated one from the Alexandria database"}, "ground_state": {"method": "r²SCAN+rVV10", "program": "our DFT code", "energy_above_hull_meV_per_atom": 23, "magnetic_order": "none"}, "run_times": {"this_property": ["Our DFT code, r²SCAN+rVV10 single point with Bader charges (11 atoms, 120 k-points): 15 s on 16 vCPUs (Intel Xeon)."]}}